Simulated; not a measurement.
{"formula": "CeIrAl4Si2", "space_group": "P4/mmm", "property": "magnetic ordering temperature, exchange couplings and magnons", "method": {"name": "r²SCAN linear response, with a classical Monte Carlo", "program": "The DFT code and UppASD 6.0.2"}, "notes": ["The spins are turned slightly, with all the electrons free to relax, and the energy is mapped on E = −Σ J e·e over pairs of unit vectors, so a positive J favours parallel spins.", "The response is on a k-mesh of 324 points, with 172 empty bands and a smearing of 0.1 eV.", "The Curie–Weiss temperature is much rougher than an ordering temperature, and can have the wrong sign where couplings compete.", "The remaining notes are on the crystal's structure and ground state.", "r²SCAN leaves the 4f electron of trivalent Ce at the Fermi level, which can make an insulator a metal. A partly filled 4f shell has several states in r²SCAN, and a calculation can end in one that is up to 0.1 eV per atom above the lowest.", "r²SCAN can give a metal moments that are too large, or that the real one lacks, and can choose the wrong order."], "caution": "Some of these results are doubtful; see the notes after them.", "structure": {"cell": {"a": 4.238, "c": 8.006}, "sites": [["Ce", "1a", 0, 0, 0], ["Ir", "1b", 0, 0, 0.5], ["Al", "4i", 0, 0.5, 0.3326], ["Si", "2h", 0.5, 0.5, 0.1428]], "relaxed_in": "r²SCAN", "starting_structure": "a calculated one from the Materials Project"}, "values": {"neel_temperature_K": null}, "measured": ["The measured magnetic order is antiferromagnetic, with k = (0, 0, 1/2), at 3.2 K, by neutron diffraction, on a powder (Ghimire et al., arXiv:1503.06860, 2015).", "The measured Néel temperature of its Ce atoms is 15.5 K, by heat capacity, on a single crystal (Maurya et al., arXiv:1501.00250, 2015).", "A real order can be non-collinear, or repeat over a longer distance than any of the few arrangements that are calculated."], "ground_state": {"method": "r²SCAN", "program": "dft", "energy_above_hull_meV_per_atom": 0, "magnetic_order": "antiferromagnetic", "kind_of_order_is_decided_in_this_method": false}, "notes_on_the_results": {"notes": ["Because of the f moments of Ce, none of the figures below is given as a value.", "In this calculation it is a metal. Its spins are Ce 0.96 μB, with what they induce around them. Spin–orbit coupling is left out, and the functional describes the f moments of Ce badly, so what follows may be far from the truth.", "The chief couplings in meV, each with the first atom's number of such neighbours and how their spins lie: Ce–Ce −2.50 (2 at 4.24 Å, opposed), +1.79 (2 at 4.24 Å, parallel), +0.64 (4 at 5.99 Å, opposed), +0.36 (2 at 8.01 Å, parallel), −0.49 (2 at 8.48 Å, parallel), +0.18 (2 at 8.48 Å, parallel), +0.22 (4 at 9.06 Å, parallel), −0.17 (4 at 9.06 Å, opposed), +0.17 (4 at 9.48 Å, opposed), −0.12 (4 at 9.48 Å, parallel). They are chosen by strength, number and nearness, and the strongest left out is Ce–Ce −0.38 (2 at 12.71 Å, parallel), +0.15 (2 at 12.71 Å, opposed).", "All of one atom's couplings add up to: Ce +7.31 meV. In such a sum each counts as positive where it favours this order. The model fades them out between 7 and 14 Å, and each sum is of the faded ones, though the chief couplings are given whole. Pairs that the crystal's symmetry relates have different couplings in this order, which no Heisenberg model on a rigid lattice would give. One cause may be that the order strains the cell, so that the pairs' lengths differ from those listed by up to 0.04 Å. The couplings are therefore averaged, and then add up to: Ce −1.62 meV. In the model, parallel spins lie 1.1 meV per spin below this order, with the structure held.", "Cooled in UppASD, the model ends in another collinear order, 2.7 meV per spin below this order. In that state the Ce–Ce pairs at 4.24 Å that are parallel in this order have a mean cosine of −1.00, and the Ce–Ce pairs at 5.99 Å that are opposed in this order have a mean cosine of +1.00. That is for the averaged couplings. With those that were calculated, a small turn lowers this order's energy.", "In a classical Monte Carlo (UppASD) the cooled state orders at 11 K, against 15 K in mean field. That state isn't the collinear order that was calculated. Couplings from small turns may not hold so far from the calculated order, so they suggest only that turning some spins would lower it. Moments this small change their size as they turn, which the model leaves out, so the temperatures may be wrong by a factor of two or more. The Curie–Weiss temperature is +2.5 K.", "The remaining notes are on the crystal's structure and ground state.", "The magnetic order is undecided, since the lowest states are too close to rank with confidence.", "In its magnetic order, a distortion strains the crystal by up to 0.4%, which is averaged out in the structure that is given."]}, "run_times": {"this_property": ["r²SCAN single point (16 atoms, 60 k-points, spin-polarised, light settings): 22 s on 4 vCPUs (AMD EPYC).", "r²SCAN single point with exchange couplings (16 atoms, 324 k-points, spin-polarised): 10 min on 32 vCPUs (AMD EPYC).", "UppASD, classical Heisenberg Monte Carlo temperature scan with the model's ground state (2 spins and 78 couplings per cell, supercells of some thousands of spins): 55 s on 16 vCPUs (Intel Xeon).", "Together these used 5.6 vCPU-hours."]}}